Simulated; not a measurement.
{"formula": "K3Ga3As4", "space_group": "Pnna", "property": "spin–orbit splittings at the band edges", "method": {"name": "r²SCAN with spin–orbit coupling", "program": "dft", "known_error": "In our tests on 11 semiconductors with no atom heavier than tellurium, r²SCAN's split-off energies were typically 5% under the measured ones (in Carrier and Wei, arXiv:cond-mat/0403409), while its gaps are usually too narrow, and its spin splittings have had only one test against measurement (Sakano et al., arXiv:1205.3005)."}, "notes": ["The bands, and so the gap, were made self-consistent with spin–orbit coupling, with no atom moved.", "The crystal has an inversion, which with time reversal keeps every level twofold, so no band's spins are split.", "The remaining notes are on the crystal's structure and ground state.", "The gap in r²SCAN+rVV10 is typically 20 to 30% too narrow, by our tests."], "caution": "Some of these results are doubtful; see the notes after them.", "values": {"r²SCAN_gap_without_the_coupling_eV": 1.54, "r²SCAN_gap_with_the_coupling_eV": 1.46, "valence_top_at": "Γ", "conduction_bottom_at": "Γ", "valence_spin_splitting_meV": 0, "valence_spin_splitting_coefficient_α_eV_Å": 0, "conduction_spin_splitting_meV": 0, "conduction_spin_splitting_coefficient_α_eV_Å": 0}, "structure": {"cell": {"a": 6.614, "b": 14.84, "c": 10.632}, "sites": [["K", "4c", 0.25, 0, 0.079], ["K", "8e", 0.0636, 0.0936, 0.62], ["Ga", "4d", 0.3113, 0.25, 0.25], ["Ga", "8e", 0.0952, 0.7165, 0.611], ["As", "8e", 0.0439, 0.136, 0.3065], ["As", "8e", 0.0439, 0.1756, 0.905]], "relaxed_in": "r²SCAN+rVV10", "starting_structure": "a measured one from the Crystallography Open Database"}, "ground_state": {"method": "r²SCAN+rVV10", "program": "dft", "energy_above_hull_meV_per_atom": 0, "magnetic_order": "none"}, "notes_on_the_results": {"notes": ["Without the coupling, the valence edge at Γ has three levels within 52 meV. With it, the second pair of levels there lies 51 meV lower than the first, and the third 88 meV lower. The closest fit to one threefold level has a split-off energy of 51 meV. That doesn't count as a value, since without the coupling another level lies only 32 meV beyond them, and may be among those pairs.", "Without the coupling, the conduction edge isn't a threefold level that lies clear of the other bands, so it gets no split-off energy."]}, "run_times": {"this_property": ["r²SCAN single point (40 atoms, 12 k-points): 26 s on 4 vCPUs (AMD EPYC).", "r²SCAN single point (40 atoms, 40 k-points): 17 s on 16 vCPUs (Intel Xeon).", "r²SCAN single point with band energies, 2 runs (40 atoms, 12 k-points): 7 s (bands at 4 k-points) and 24 s (bands at 39 k-points) on 16 vCPUs (AMD EPYC).", "r²SCAN+SOC single point with band energies (40 atoms, 12 k-points, with a search for the band edges over many further k-points): 39 s on 16 vCPUs (AMD EPYC).", "Together these used 25 vCPU-minutes."]}}